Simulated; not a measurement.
{"formula": "C10H10Br2CdN2S2", "space_group": "Fdd2", "property": "effective masses", "method": {"name": "r²SCAN+rVV10 without spin–orbit coupling or phonons, as the bare bands' conductivity masses, averaged over each edge's carriers at 300 K", "program": "The DFT code and BoltzTraP2 26.3.1"}, "notes": ["A carrier's mass is the harmonic mean over directions.", "The distance to the next band is the least at one k-point, among the states within 0.1 eV of the edge.", "A density-of-states mass gives the effective density of states at 300 K, and can lie under the conductivity mass where a band isn't parabolic.", "Coordinates of k are in the reciprocal axes of the conventional cell.", "The remaining notes are on the crystal's structure and ground state.", "In a crystal of molecules, the gap in r²SCAN+rVV10 was typically 35 to 45% narrower than by G₀W₀ in our tests."], "structure": {"cell": {"a": 12.939, "b": 28.383, "c": 7.822}, "sites": [["N", "16b", 0.0526, 0.14, 0], ["H", "16b", -0.0003, 0.1614, 0.0599], ["H", "16b", -0.0195, 0.4006, 0.0223], ["H", "16b", -0.0055, 0.3124, 0.0442], ["H", "16b", 0.1107, 0.0264, 0.948], ["H", "16b", 0.1297, 0.199, 0.9143], ["Cd", "8a", 0, 0, 0.2686], ["C", "16b", 0.0405, 0.0926, 0.0148], ["C", "16b", 0.044, 0.384, 0.0892], ["C", "16b", 0.0521, 0.3349, 0.1023], ["C", "16b", 0.1168, 0.0644, 0.9389], ["C", "16b", 0.1313, 0.1608, 0.9161], ["S", "16b", 0.068, 0.4275, 0.6181], ["Br", "16b", 0.0879, 0.2762, 0.6956]], "relaxed_in": "r²SCAN+rVV10", "starting_structure": "a measured one from the Crystallography Open Database"}, "values": {"electron_mass_mₑ": 5.2, "electron_masses_by_direction_mₑ": {"along c": 3.6, "along a": 4.0, "along b": 22}, "electron_density_of_states_mass_mₑ": 4.6, "effective_density_of_conduction_states_at_300_K_per_cm3": 2.5e+20, "conduction_bottom_at": "Γ", "distance_to_the_next_conduction_band_eV": 0.0, "hole_mass_mₑ": 3.1, "hole_masses_by_direction_mₑ": {"along c": 2.0, "along a": 2.3, "along b": 40}, "hole_density_of_states_mass_mₑ": 5.3, "effective_density_of_valence_states_at_300_K_per_cm3": 3e+20, "valence_top_at": "zone-boundary point k = (0.5, 0.5, 0.5)", "distance_to_the_next_valence_band_eV": 0.0}, "ground_state": {"method": "r²SCAN+rVV10", "program": "dft", "energy_above_hull_meV_per_atom": 198, "magnetic_order": "none"}, "notes_on_the_results": {"on_the_method": {"known_error": "We have no test on crystals of molecules or on bands as narrow as its electrons' and holes', whose masses depend strongly on the functional, and whose real carriers often hop as small polarons."}}, "run_times": {"this_property": ["r²SCAN+rVV10 single point with band energies, 7 runs (54 atoms, 15 k-points): from 9 s (bands at 1 k-point) to 2.1 min (bands at 320 k-points) on 16 vCPUs, summing to 6.7 min.", "BoltzTraP2, band interpolation and Boltzmann transport (54 atoms, 8 bands, 256 irreducible k-points): 7 s on 4 vCPUs (Intel Xeon).", "Together these used 1.8 vCPU-hours."]}}